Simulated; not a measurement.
{"material": "amorphous Al₀.₈B₀.₂O₁.₅ on 4H-SiC", "family": "amorphous insulators on GaN and silicon carbide", "design": {"channel": "4H-SiC", "host": "Al", "guest": "B", "share": 0.2, "nitrogen": 0}, "what": "one periodic stack of amorphous Al₀.₈B₀.₂O₁.₅ and 4H-SiC(0001), with two interfaces", "formula": "Al37B9C120H24O81Si120", "method": "Quenched from the melt with the learned potential PET-MAD, and partly relaxed in r²SCAN with the channel's inner planes held. The barriers use this stack's line-up, HSE06 edges for the channel, and dielectric-dependent PBE0 edges for the vibrating glass. The channel is two mirrored halves, whose backs are capped with hydrogen and face each other across a gap.", "check_against_measurements": {"summary": "Barriers for holes were compared with 18 photoemission values from three groups, mostly of simple oxides on GaN. A change of insulator within one group's values was 0.63 eV off, against 1.03 eV for predicting no change, but among the metal oxides alone it was hardly better than predicting no change. Barriers for electrons failed the same check (1.6 eV off, no better than no change), and oxynitrides, the interface's own dipole and the other properties are unchecked.", "properties": {"barrier for holes": {"bar": "missed, with an error in a change of 0.63 eV, where 0.5 was allowed and predicting no change gives 1.03", "least_change_taken_as_resolved": "0.65 eV"}}, "failed": {"barrier for electrons": "an error in a change of 1.63 eV, against a bar of 0.50 and 1.60 for predicting no change"}}, "known_limit": "Against 12 measured cases on GaN and SiC, ten of this method's conduction edges were within about 0.8 eV, as often high as low. MgO's was about 3 eV too low, and that of an oxide of Al and Ti 1.5 eV too high. So a change in the barrier for electrons between insulators was no better than predicting none.", "caveats": ["By our own rule, a cell is partly crystallised if its cations' strongest Bragg peak is over half a perfect crystal's. Glassy ones have 0.15 to 0.4 of it, and some lie between.", "The hybrid's gaps of these glasses can miss those of real films by about 2 eV either way. Silica's is 9.9 eV against a measured 8.9 (Afanas'ev and Stesmans, 2000), and MgO's barriers on GaN are 2.3 eV for holes and 0.1 for electrons, against a measured 1.2 and 2.8 (Supardan and colleagues, 2019)."], "against_photoemission": "This very pair wasn't compared. In the check's Al₂O₃ on 4H-SiC, the insulator's conduction edge over the channel's valence edge is 0.82 eV below one group's measured value, and the barrier for holes is 0.71 eV above one group's measured value. This design may miss by another amount.", "quench_ps": 13.8, "partly_crystallised": false, "strongest_bragg_peak_of_the_cations": 0.264, "barriers_ev": {"electrons": 1.383, "holes": 3.159}, "r2scan_gap_at_one_k_point_ev": 2.924, "largest_force_left_ev_angstrom": 0.052, "structure_from_learned_potential": {"lattice_angstrom": [[9.228, 5.328, 0.0], [-9.228, 5.328, 0.0], [0.0, 0.0, 45.896]], "sites_fractional": [["Si", 0.0013, 0.5049, 0.5964], ["Si", 0.1664, 0.8356, 0.5975], ["Si", 0.9989, 0.0053, 0.5974], ["Si", 0.1658, 0.338, 0.5968], ["Si", 0.335, 0.6672, 0.5981], ["Si", 0.3315, 0.1671, 0.5974], ["Si", 0.5032, 0.5046, 0.5974], ["Si", 0.6692, 0.8346, 0.5969], ["Si", 0.4961, 0.0018, 0.5987], ["Si", 0.6699, 0.339, 0.5971], ["Si", 0.8353, 0.6702, 0.5963], ["Si", 0.8342, 0.1732, 0.597], ["C", 0.1696, 0.6702, 0.584], ["C", 0.3315, 0.0006, 0.5832], ["C", 0.166, 0.1705, 0.5839], ["C", 0.3354, 0.5022, 0.5837], ["C", 0.501, 0.8355, 0.585], ["C", 0.5004, 0.336, 0.5844], ["C", 0.6687, 0.6688, 0.5828], ["C", 0.8323, 0.0039, 0.5836], ["C", 0.6648, 0.1686, 0.5845], ["C", 0.8357, 0.5046, 0.5827], ["C", 0.001, 0.8377, 0.5839], ["C", 0.0003, 0.3381, 0.5827], ["Si", 0.1675, 0.6674, 0.5424], ["Si", 0.3329, 0.9998, 0.5424], ["Si", 0.1664, 0.1672, 0.5425], ["Si", 0.3337, 0.5003, 0.5424], ["Si", 0.4999, 0.8337, 0.5429], ["Si", 0.5, 0.3337, 0.5427], ["Si", 0.6669, 0.6668, 0.542], ["Si", 0.833, 0.0007, 0.5423], ["Si", 0.666, 0.1667, 0.5427], ["Si", 0.8337, 0.5007, 0.5419], ["Si", 0.0004, 0.8343, 0.5424], ["Si", 0.9999, 0.3341, 0.542], ["C", 0.1667, 0.5, 0.5286], ["C", 0.3333, 0.8333, 0.5286], ["C", 0.1667, 1.0, 0.5286], ["C", 0.3333, 0.3333, 0.5286], ["C", 0.5, 0.6667, 0.5286], ["C", 0.5, 0.1667, 0.5286], ["C", 0.6667, 0.5, 0.5286], ["C", 0.8333, 0.8333, 0.5286], ["C", 0.6667, 1.0, 0.5286], ["C", 0.8333, 0.3333, 0.5286], ["C", 0.0, 0.6667, 0.5286], ["C", 0.0, 0.1667, 0.5286], ["Si", 0.1667, 0.5, 0.4874], ["Si", 0.3333, 0.8333, 0.4874], ["Si", 0.1667, 1.0, 0.4874], ["Si", 0.3333, 0.3333, 0.4874], ["Si", 0.5, 0.6667, 0.4874], ["Si", 0.5, 0.1667, 0.4874], ["Si", 0.6667, 0.5, 0.4874], ["Si", 0.8333, 0.8333, 0.4874], ["Si", 0.6667, 1.0, 0.4874], ["Si", 0.8333, 0.3333, 0.4874], ["Si", 0.0, 0.6667, 0.4874], ["Si", 0.0, 0.1667, 0.4874], ["C", 0.1667, 0.6667, 0.4736], ["C", 0.3333, 0.0, 0.4736], ["C", 0.1667, 0.1667, 0.4736], ["C", 0.3333, 0.5, 0.4736], ["C", 0.5, 0.8333, 0.4736], ["C", 0.5, 0.3333, 0.4736], ["C", 0.6667, 0.6667, 0.4736], ["C", 0.8333, 0.0, 0.4736], ["C", 0.6667, 0.1667, 0.4736], ["C", 0.8333, 0.5, 0.4736], ["C", 0.0, 0.8333, 0.4736], ["C", 0.0, 0.3333, 0.4736], ["Si", 0.1667, 0.6667, 0.4325], ["Si", 0.3333, 0.0, 0.4325], ["Si", 0.1667, 0.1667, 0.4325], ["Si", 0.3333, 0.5, 0.4325], ["Si", 0.5, 0.8333, 0.4325], ["Si", 0.5, 0.3333, 0.4325], ["Si", 0.6667, 0.6667, 0.4325], ["Si", 0.8333, 0.0, 0.4325], ["Si", 0.6667, 0.1667, 0.4325], ["Si", 0.8333, 0.5, 0.4325], ["Si", 0.0, 0.8333, 0.4325], ["Si", 0.0, 0.3333, 0.4325], ["C", 1.0, 0.5, 0.4189], ["C", 0.1667, 0.8333, 0.4189], ["C", 0.0, 0.0, 0.4189], ["C", 0.1667, 0.3333, 0.4189], ["C", 0.3333, 0.6667, 0.4189], ["C", 0.3333, 0.1667, 0.4189], ["C", 0.5, 0.5, 0.4189], ["C", 0.6667, 0.8333, 0.4189], ["C", 0.5, 1.0, 0.4189], ["C", 0.6667, 0.3333, 0.4189], ["C", 0.8333, 0.6667, 0.4189], ["C", 0.8333, 0.1667, 0.4189], ["Si", 1.0, 0.5, 0.3777], ["Si", 0.1667, 0.8333, 0.3777], ["Si", 0.0, 0.0, 0.3777], ["Si", 0.1667, 0.3333, 0.3777], ["Si", 0.3333, 0.6667, 0.3777], ["Si", 0.3333, 0.1667, 0.3777], ["Si", 0.5, 0.5, 0.3777], ["Si", 0.6667, 0.8333, 0.3777], ["Si", 0.5, 1.0, 0.3777], ["Si", 0.6667, 0.3333, 0.3777], ["Si", 0.8333, 0.6667, 0.3777], ["Si", 0.8333, 0.1667, 0.3777], ["C", 0.1667, 0.6667, 0.3639], ["C", 0.3333, 0.0, 0.3639], ["C", 0.1667, 0.1667, 0.3639], ["C", 0.3333, 0.5, 0.3639], ["C", 0.5, 0.8333, 0.3639], ["C", 0.5, 0.3333, 0.3639], ["C", 0.6667, 0.6667, 0.3639], ["C", 0.8333, 0.0, 0.3639], ["C", 0.6667, 0.1667, 0.3639], ["C", 0.8333, 0.5, 0.3639], ["C", 0.0, 0.8333, 0.3639], ["C", 0.0, 0.3333, 0.3639], ["H", 0.1667, 0.6667, 0.3406], ["H", 0.3333, 0.0, 0.3406], ["H", 0.1667, 0.1667, 0.3406], ["H", 0.3333, 0.5, 0.3406], ["H", 0.5, 0.8333, 0.3406], ["H", 0.5, 0.3333, 0.3406], ["H", 0.6667, 0.6667, 0.3406], ["H", 0.8333, 0.0, 0.3406], ["H", 0.6667, 0.1667, 0.3406], ["H", 0.8333, 0.5, 0.3406], ["H", 0.0, 0.8333, 0.3406], ["H", 0.0, 0.3333, 0.3406], ["Si", 0.0015, 0.5042, 0.9997], ["Si", 0.1665, 0.8395, 0.0002], ["Si", 0.0014, 0.0042, 0.9998], ["Si", 0.1666, 0.3376, 0.0019], ["Si", 0.3347, 0.6738, 0.0004], ["Si", 0.3362, 0.1677, 0.9995], ["Si", 0.4979, 0.4986, 0.0004], ["Si", 0.6689, 0.8328, 0.0007], ["Si", 0.503, 0.0039, 0.0006], ["Si", 0.6657, 0.3356, 0.9988], ["Si", 0.8285, 0.6712, 0.999], ["Si", 0.8357, 0.1697, 0.9991], ["C", 0.1682, 0.6722, 0.0136], ["C", 0.335, 0.0032, 0.0141], ["C", 0.1698, 0.1702, 0.0133], ["C", 0.3331, 0.5054, 0.0134], ["C", 0.5024, 0.8355, 0.0135], ["C", 0.4988, 0.3331, 0.0142], ["C", 0.6637, 0.6657, 0.0145], ["C", 0.8338, 0.0017, 0.0136], ["C", 0.6698, 0.1706, 0.013], ["C", 0.8337, 0.5049, 0.0119], ["C", 0.9976, 0.8357, 0.0131], ["C", 0.9997, 0.3363, 0.0145], ["Si", 0.167, 0.6676, 0.0548], ["Si", 0.3338, 0.001, 0.055], ["Si", 0.1674, 0.1671, 0.0548], ["Si", 0.3333, 0.5012, 0.055], ["Si", 0.5003, 0.8334, 0.055], ["Si", 0.4997, 0.3328, 0.0549], ["Si", 0.6664, 0.6662, 0.0551], ["Si", 0.8334, 0.0003, 0.0547], ["Si", 0.6675, 0.1677, 0.0544], ["Si", 0.8332, 0.501, 0.054], ["Si", 0.9991, 0.8335, 0.0545], ["Si", 0.9994, 0.3336, 0.0551], ["C", 0.1667, 0.5, 0.0685], ["C", 0.3333, 0.8333, 0.0685], ["C", 0.1667, 1.0, 0.0685], ["C", 0.3333, 0.3333, 0.0685], ["C", 0.5, 0.6667, 0.0685], ["C", 0.5, 0.1667, 0.0685], ["C", 0.6667, 0.5, 0.0685], ["C", 0.8333, 0.8333, 0.0685], ["C", 0.6667, 1.0, 0.0685], ["C", 0.8333, 0.3333, 0.0685], ["C", 0.0, 0.6667, 0.0685], ["C", 0.0, 0.1667, 0.0685], ["Si", 0.1667, 0.5, 0.1097], ["Si", 0.3333, 0.8333, 0.1097], ["Si", 0.1667, 1.0, 0.1097], ["Si", 0.3333, 0.3333, 0.1097], ["Si", 0.5, 0.6667, 0.1097], ["Si", 0.5, 0.1667, 0.1097], ["Si", 0.6667, 0.5, 0.1097], ["Si", 0.8333, 0.8333, 0.1097], ["Si", 0.6667, 1.0, 0.1097], ["Si", 0.8333, 0.3333, 0.1097], ["Si", 0.0, 0.6667, 0.1097], ["Si", 0.0, 0.1667, 0.1097], ["C", 0.1667, 0.6667, 0.1235], ["C", 0.3333, 0.0, 0.1235], ["C", 0.1667, 0.1667, 0.1235], ["C", 0.3333, 0.5, 0.1235], ["C", 0.5, 0.8333, 0.1235], ["C", 0.5, 0.3333, 0.1235], ["C", 0.6667, 0.6667, 0.1235], ["C", 0.8333, 0.0, 0.1235], ["C", 0.6667, 0.1667, 0.1235], ["C", 0.8333, 0.5, 0.1235], ["C", 0.0, 0.8333, 0.1235], ["C", 0.0, 0.3333, 0.1235], ["Si", 0.1667, 0.6667, 0.1646], ["Si", 0.3333, 0.0, 0.1646], ["Si", 0.1667, 0.1667, 0.1646], ["Si", 0.3333, 0.5, 0.1646], ["Si", 0.5, 0.8333, 0.1646], ["Si", 0.5, 0.3333, 0.1646], ["Si", 0.6667, 0.6667, 0.1646], ["Si", 0.8333, 0.0, 0.1646], ["Si", 0.6667, 0.1667, 0.1646], ["Si", 0.8333, 0.5, 0.1646], ["Si", 0.0, 0.8333, 0.1646], ["Si", 0.0, 0.3333, 0.1646], ["C", 1.0, 0.5, 0.1782], ["C", 0.1667, 0.8333, 0.1782], ["C", 0.0, 0.0, 0.1782], ["C", 0.1667, 0.3333, 0.1782], ["C", 0.3333, 0.6667, 0.1782], ["C", 0.3333, 0.1667, 0.1782], ["C", 0.5, 0.5, 0.1782], ["C", 0.6667, 0.8333, 0.1782], ["C", 0.5, 1.0, 0.1782], ["C", 0.6667, 0.3333, 0.1782], ["C", 0.8333, 0.6667, 0.1782], ["C", 0.8333, 0.1667, 0.1782], ["Si", 1.0, 0.5, 0.2194], ["Si", 0.1667, 0.8333, 0.2194], ["Si", 0.0, 0.0, 0.2194], ["Si", 0.1667, 0.3333, 0.2194], ["Si", 0.3333, 0.6667, 0.2194], ["Si", 0.3333, 0.1667, 0.2194], ["Si", 0.5, 0.5, 0.2194], ["Si", 0.6667, 0.8333, 0.2194], ["Si", 0.5, 1.0, 0.2194], ["Si", 0.6667, 0.3333, 0.2194], ["Si", 0.8333, 0.6667, 0.2194], ["Si", 0.8333, 0.1667, 0.2194], ["C", 0.1667, 0.6667, 0.2332], ["C", 0.3333, 0.0, 0.2332], ["C", 0.1667, 0.1667, 0.2332], ["C", 0.3333, 0.5, 0.2332], ["C", 0.5, 0.8333, 0.2332], ["C", 0.5, 0.3333, 0.2332], ["C", 0.6667, 0.6667, 0.2332], ["C", 0.8333, 0.0, 0.2332], ["C", 0.6667, 0.1667, 0.2332], ["C", 0.8333, 0.5, 0.2332], ["C", 0.0, 0.8333, 0.2332], ["C", 0.0, 0.3333, 0.2332], ["H", 0.1667, 0.6667, 0.2565], ["H", 0.3333, 0.0, 0.2565], ["H", 0.1667, 0.1667, 0.2565], ["H", 0.3333, 0.5, 0.2565], ["H", 0.5, 0.8333, 0.2565], ["H", 0.5, 0.3333, 0.2565], ["H", 0.6667, 0.6667, 0.2565], ["H", 0.8333, 0.0, 0.2565], ["H", 0.6667, 0.1667, 0.2565], ["H", 0.8333, 0.5, 0.2565], ["H", 0.0, 0.8333, 0.2565], ["H", 0.0, 0.3333, 0.2565], ["O", 0.2365, 0.947, 0.7357], ["O", 0.0471, 0.6695, 0.7243], ["O", 0.3443, 0.1662, 0.962], ["O", 0.6746, 0.6677, 0.6776], ["O", 0.4899, 0.4528, 0.7815], ["O", 0.3827, 0.0287, 0.8644], ["Al", 0.1678, 0.5064, 0.9492], ["B", 0.287, 0.008, 0.8461], ["O", 0.5162, 0.38, 0.9115], ["Al", 0.7121, 0.6678, 0.8338], ["Al", 0.1682, 0.5041, 0.6571], ["O", 0.5408, 0.6581, 0.8239], ["Al", 0.0302, 0.8322, 0.7386], ["O", 0.0026, 0.3517, 0.6735], ["O", 0.2775, 0.6661, 0.7198], ["O", 0.8472, 0.0233, 0.6748], ["Al", 0.8817, 0.22, 0.7941], ["O", 0.7157, 0.598, 0.8666], ["O", 0.8659, 0.8453, 0.8252], ["O", 0.0142, 0.0265, 0.9643], ["Al", 0.8903, 0.5161, 0.8078], ["O", 0.5149, 0.8688, 0.9104], ["O", 0.3073, 0.5418, 0.7689], ["Al", 0.2589, 0.0274, 0.7705], ["O", 0.8301, 0.5091, 0.6753], ["O", 0.456, 0.1747, 0.7242], ["O", 0.7041, 0.5146, 0.8104], ["O", 0.934, 0.1468, 0.8236], ["O", 0.4883, 0.6206, 0.884], ["Al", 0.7585, 0.1589, 0.7414], ["O", 0.171, 0.8584, 0.9653], ["B", 0.1697, 0.4224, 0.7669], ["O", 0.023, 0.5104, 0.9648], ["O", 0.323, 0.1496, 0.6325], ["O", 0.5229, 0.3572, 0.6767], ["Al", 0.3237, 0.0016, 0.6497], ["O", 0.9079, 0.3679, 0.8197], ["B", 0.1544, 0.6639, 0.7082], ["O", 0.8393, 0.706, 0.7342], ["O", 0.8388, 0.6732, 0.6329], ["O", 0.4728, 0.9971, 0.634], ["Al", 0.8832, 0.9975, 0.8475], ["O", 0.0672, 0.3427, 0.8688], ["Al", 0.9996, 0.1924, 0.6566], ["Al", 0.0799, 0.17, 0.746], ["O", 0.3541, 0.7598, 0.8594], ["O", 0.2534, 0.1901, 0.7635], ["O", 0.8936, 0.5121, 0.771], ["Al", 0.1014, 0.0195, 0.6891], ["O", 0.4155, 0.9428, 0.7054], ["Al", 0.6656, 0.6401, 0.7174], ["O", 0.8483, 0.1961, 0.6325], ["Al", 0.8388, 0.3468, 0.6574], ["O", 0.9963, 0.6765, 0.825], ["Al", 0.3887, 0.8869, 0.8854], ["Al", 0.4801, 0.8253, 0.7141], ["O", 0.9046, 0.1484, 0.7589], ["Al", 0.0222, 0.8384, 0.8138], ["B", 0.5967, 0.4278, 0.792], ["Al", 0.4116, 0.8522, 0.9419], ["O", 0.6899, 0.7142, 0.9206], ["O", 0.6944, 0.3658, 0.6322], ["Al", 0.994, 0.6807, 0.6593], ["O", 0.7285, 0.9113, 0.8685], ["Al", 0.6217, 0.8019, 0.8957], ["O", 0.6713, 0.8155, 0.9647], ["Al", 0.3304, 0.5275, 0.7242], ["O", 0.5429, 0.8321, 0.6777], ["Al", 0.5058, 0.6743, 0.6566], ["Al", 0.6001, 0.5449, 0.8953], ["Al", 0.0707, 0.3558, 0.8315], ["B", 0.0838, 0.0961, 0.8965], ["Al", 0.5042, 0.3426, 0.9475], ["O", 0.5218, 0.6787, 0.7268], ["O", 0.4265, 0.0533, 0.7847], ["O", 0.9811, 0.0091, 0.6329], ["B", 0.5628, 0.163, 0.7823], ["O", 0.771, 0.3212, 0.7271], ["O", 0.0737, 0.8879, 0.7771], ["O", 0.3333, 0.5117, 0.6786], ["O", 0.1357, 0.6483, 0.6782], ["B", 0.3481, 0.0177, 0.7135], ["O", 0.1531, 0.3448, 0.6324], ["Al", 0.8326, 0.8564, 0.6568], ["O", 0.2743, 0.0298, 0.6856], ["O", 0.577, 0.3018, 0.7788], ["B", 0.0934, 0.3465, 0.8966], ["O", 0.3354, 0.6482, 0.6341], ["O", 0.0538, 0.2058, 0.9113], ["O", 0.6891, 0.1546, 0.7795], ["O", 0.2746, 0.4827, 0.8298], ["O", 0.1586, 0.3432, 0.9652], ["O", 0.8581, 0.1722, 0.9639], ["O", 0.1562, 0.1984, 0.6778], ["O", 0.499, 0.9915, 0.9657], ["Al", 0.4012, 0.6314, 0.8526], ["O", 0.9805, 0.8397, 0.6758], ["Al", 0.2324, 0.9955, 0.9392], ["O", 0.6727, 0.8166, 0.6327], ["Al", 0.01, 0.1752, 0.9495], ["O", 0.6355, 0.4581, 0.7285], ["O", 0.1549, 0.4661, 0.9133], ["O", 0.1395, 0.3659, 0.739], ["O", 0.3081, 0.9029, 0.9185], ["O", 0.1935, 0.9894, 0.827], ["Al", 0.4441, 0.3174, 0.7462], ["Al", 0.4027, 0.536, 0.8001], ["Al", 0.6183, 0.2925, 0.7024], ["O", 0.6472, 0.3337, 0.9641], ["O", 0.0377, 0.0103, 0.7253], ["O", 0.5225, 0.5237, 0.6335], ["O", 0.6618, 0.9994, 0.7218], ["O", 0.3267, 0.6757, 0.9621], ["O", 0.3665, 0.3804, 0.7203], ["O", 0.0869, 0.3538, 0.7901], ["Al", 0.6703, 0.5041, 0.6556], ["O", 0.0355, 0.0552, 0.8698], ["O", 0.1576, 0.0525, 0.9128], ["B", 0.7223, 0.7358, 0.95], ["O", 0.4879, 0.4818, 0.9654], ["Al", 0.6798, 0.0236, 0.6821], ["Al", 0.84, 0.5199, 0.7365], ["Al", 0.3456, 0.3423, 0.6818], ["O", 0.686, 0.1968, 0.6778], ["O", 0.0058, 0.5166, 0.6327], ["O", 0.8059, 0.6874, 0.9634], ["O", 0.1637, 0.8359, 0.6342]]}, "structure_after_r2scan": {"lattice_angstrom": [[9.228, 5.328, 0.0], [-9.228, 5.328, 0.0], [0.0, 0.0, 45.896]], "sites_fractional": [["Si", 0.0004, 0.5015, 0.5961], ["Si", 0.1655, 0.8319, 0.5972], ["Si", 0.9985, 0.002, 0.5973], ["Si", 0.1652, 0.3342, 0.5965], ["Si", 0.3342, 0.6633, 0.598], ["Si", 0.3312, 0.1637, 0.5974], ["Si", 0.5022, 0.5003, 0.597], ["Si", 0.6686, 0.8308, 0.5968], ["Si", 0.4959, 0.998, 0.5985], ["Si", 0.6694, 0.3351, 0.5968], ["Si", 0.834, 0.6662, 0.5961], ["Si", 0.8336, 0.1695, 0.5967], ["C", 0.169, 0.667, 0.584], ["C", 0.3312, 0.9977, 0.5831], ["C", 0.166, 0.1673, 0.5838], ["C", 0.3346, 0.4989, 0.5836], ["C", 0.5005, 0.8321, 0.585], ["C", 0.4999, 0.3324, 0.5843], ["C", 0.6678, 0.6654, 0.5826], ["C", 0.8319, 0.0007, 0.5835], ["C", 0.6644, 0.1653, 0.5843], ["C", 0.8349, 0.5013, 0.5825], ["C", 0.0001, 0.8345, 0.5839], ["C", 0.9999, 0.3351, 0.5826], ["Si", 0.1675, 0.6668, 0.5424], ["Si", 0.3328, 0.9993, 0.5423], ["Si", 0.1664, 0.1666, 0.5425], ["Si", 0.3336, 0.4997, 0.5424], ["Si", 0.4999, 0.8331, 0.5429], ["Si", 0.4998, 0.3331, 0.5426], ["Si", 0.6669, 0.6662, 0.5419], ["Si", 0.8328, 0.0001, 0.5423], ["Si", 0.6658, 0.1661, 0.5427], ["Si", 0.8336, 0.5002, 0.5419], ["Si", 0.0001, 0.8338, 0.5424], ["Si", 0.9999, 0.3337, 0.542], ["C", 0.1667, 0.5, 0.5286], ["C", 0.3333, 0.8333, 0.5286], ["C", 0.1667, 1.0, 0.5286], ["C", 0.3333, 0.3333, 0.5286], ["C", 0.5, 0.6667, 0.5286], ["C", 0.5, 0.1667, 0.5286], ["C", 0.6667, 0.5, 0.5286], ["C", 0.8333, 0.8333, 0.5286], ["C", 0.6667, 1.0, 0.5286], ["C", 0.8333, 0.3333, 0.5286], ["C", 0.0, 0.6667, 0.5286], ["C", 0.0, 0.1667, 0.5286], ["Si", 0.1667, 0.5, 0.4874], ["Si", 0.3333, 0.8333, 0.4874], ["Si", 0.1667, 1.0, 0.4874], ["Si", 0.3333, 0.3333, 0.4874], ["Si", 0.5, 0.6667, 0.4874], ["Si", 0.5, 0.1667, 0.4874], ["Si", 0.6667, 0.5, 0.4874], ["Si", 0.8333, 0.8333, 0.4874], ["Si", 0.6667, 1.0, 0.4874], ["Si", 0.8333, 0.3333, 0.4874], ["Si", 0.0, 0.6667, 0.4874], ["Si", 0.0, 0.1667, 0.4874], ["C", 0.1667, 0.6667, 0.4736], ["C", 0.3333, 0.0, 0.4736], ["C", 0.1667, 0.1667, 0.4736], ["C", 0.3333, 0.5, 0.4736], ["C", 0.5, 0.8333, 0.4736], ["C", 0.5, 0.3333, 0.4736], ["C", 0.6667, 0.6667, 0.4736], ["C", 0.8333, 0.0, 0.4736], ["C", 0.6667, 0.1667, 0.4736], ["C", 0.8333, 0.5, 0.4736], ["C", 0.0, 0.8333, 0.4736], ["C", 0.0, 0.3333, 0.4736], ["Si", 0.1667, 0.6667, 0.4325], ["Si", 0.3333, 0.0, 0.4325], ["Si", 0.1667, 0.1667, 0.4325], ["Si", 0.3333, 0.5, 0.4325], ["Si", 0.5, 0.8333, 0.4325], ["Si", 0.5, 0.3333, 0.4325], ["Si", 0.6667, 0.6667, 0.4325], ["Si", 0.8333, 0.0, 0.4325], ["Si", 0.6667, 0.1667, 0.4325], ["Si", 0.8333, 0.5, 0.4325], ["Si", 0.0, 0.8333, 0.4325], ["Si", 0.0, 0.3333, 0.4325], ["C", 1.0, 0.5, 0.4189], ["C", 0.1667, 0.8333, 0.4189], ["C", 0.0, 0.0, 0.4189], ["C", 0.1667, 0.3333, 0.4189], ["C", 0.3333, 0.6667, 0.4189], ["C", 0.3333, 0.1667, 0.4189], ["C", 0.5, 0.5, 0.4189], ["C", 0.6667, 0.8333, 0.4189], ["C", 0.5, 1.0, 0.4189], ["C", 0.6667, 0.3333, 0.4189], ["C", 0.8333, 0.6667, 0.4189], ["C", 0.8333, 0.1667, 0.4189], ["Si", 1.0, 0.5, 0.3777], ["Si", 0.1667, 0.8333, 0.3777], ["Si", 0.0, 0.0, 0.3777], ["Si", 0.1667, 0.3333, 0.3777], ["Si", 0.3333, 0.6667, 0.3777], ["Si", 0.3333, 0.1667, 0.3777], ["Si", 0.5, 0.5, 0.3777], ["Si", 0.6667, 0.8333, 0.3777], ["Si", 0.5, 1.0, 0.3777], ["Si", 0.6667, 0.3333, 0.3777], ["Si", 0.8333, 0.6667, 0.3777], ["Si", 0.8333, 0.1667, 0.3777], ["C", 0.1667, 0.6667, 0.3639], ["C", 0.3333, 0.0, 0.3639], ["C", 0.1667, 0.1667, 0.3639], ["C", 0.3333, 0.5, 0.3639], ["C", 0.5, 0.8333, 0.3639], ["C", 0.5, 0.3333, 0.3639], ["C", 0.6667, 0.6667, 0.3639], ["C", 0.8333, 0.0, 0.3639], ["C", 0.6667, 0.1667, 0.3639], ["C", 0.8333, 0.5, 0.3639], ["C", 0.0, 0.8333, 0.3639], ["C", 0.0, 0.3333, 0.3639], ["H", 0.1667, 0.6667, 0.3406], ["H", 0.3333, 0.0, 0.3406], ["H", 0.1667, 0.1667, 0.3406], ["H", 0.3333, 0.5, 0.3406], ["H", 0.5, 0.8333, 0.3406], ["H", 0.5, 0.3333, 0.3406], ["H", 0.6667, 0.6667, 0.3406], ["H", 0.8333, 0.0, 0.3406], ["H", 0.6667, 0.1667, 0.3406], ["H", 0.8333, 0.5, 0.3406], ["H", 0.0, 0.8333, 0.3406], ["H", 0.0, 0.3333, 0.3406], ["Si", 0.0006, 0.5011, 0.9997], ["Si", 0.1656, 0.836, 0.0002], ["Si", 0.0003, 0.0005, 0.9999], ["Si", 0.1658, 0.3342, 0.0019], ["Si", 0.3327, 0.6692, 0.0004], ["Si", 0.3351, 0.1641, 0.9998], ["Si", 0.4975, 0.4956, 0.0004], ["Si", 0.668, 0.8293, 0.0006], ["Si", 0.5017, 0.0002, 0.0003], ["Si", 0.6655, 0.3323, 0.9991], ["Si", 0.8284, 0.6678, 0.9994], ["Si", 0.8349, 0.1664, 0.999], ["C", 0.1672, 0.6693, 0.0135], ["C", 0.3343, 1.0, 0.014], ["C", 0.1689, 0.1674, 0.0133], ["C", 0.3326, 0.5021, 0.0132], ["C", 0.5014, 0.8321, 0.0132], ["C", 0.4983, 0.3304, 0.0142], ["C", 0.663, 0.6629, 0.0146], ["C", 0.8325, 0.9985, 0.0135], ["C", 0.6687, 0.1671, 0.0128], ["C", 0.8332, 0.5017, 0.0121], ["C", 0.9974, 0.8328, 0.0132], ["C", 0.999, 0.3335, 0.0144], ["Si", 0.1668, 0.6672, 0.0547], ["Si", 0.3337, 0.0005, 0.0549], ["Si", 0.1673, 0.1667, 0.0548], ["Si", 0.3332, 0.5007, 0.0549], ["Si", 0.5001, 0.8327, 0.0548], ["Si", 0.4995, 0.3323, 0.0549], ["Si", 0.6661, 0.6657, 0.0551], ["Si", 0.8331, 0.9996, 0.0546], ["Si", 0.6673, 0.1669, 0.0543], ["Si", 0.8332, 0.5004, 0.0541], ["Si", 0.999, 0.833, 0.0546], ["Si", 0.9992, 0.3331, 0.055], ["C", 0.1667, 0.5, 0.0685], ["C", 0.3333, 0.8333, 0.0685], ["C", 0.1667, 1.0, 0.0685], ["C", 0.3333, 0.3333, 0.0685], ["C", 0.5, 0.6667, 0.0685], ["C", 0.5, 0.1667, 0.0685], ["C", 0.6667, 0.5, 0.0685], ["C", 0.8333, 0.8333, 0.0685], ["C", 0.6667, 1.0, 0.0685], ["C", 0.8333, 0.3333, 0.0685], ["C", 0.0, 0.6667, 0.0685], ["C", 0.0, 0.1667, 0.0685], ["Si", 0.1667, 0.5, 0.1097], ["Si", 0.3333, 0.8333, 0.1097], ["Si", 0.1667, 1.0, 0.1097], ["Si", 0.3333, 0.3333, 0.1097], ["Si", 0.5, 0.6667, 0.1097], ["Si", 0.5, 0.1667, 0.1097], ["Si", 0.6667, 0.5, 0.1097], ["Si", 0.8333, 0.8333, 0.1097], ["Si", 0.6667, 1.0, 0.1097], ["Si", 0.8333, 0.3333, 0.1097], ["Si", 0.0, 0.6667, 0.1097], ["Si", 0.0, 0.1667, 0.1097], ["C", 0.1667, 0.6667, 0.1235], ["C", 0.3333, 0.0, 0.1235], ["C", 0.1667, 0.1667, 0.1235], ["C", 0.3333, 0.5, 0.1235], ["C", 0.5, 0.8333, 0.1235], ["C", 0.5, 0.3333, 0.1235], ["C", 0.6667, 0.6667, 0.1235], ["C", 0.8333, 0.0, 0.1235], ["C", 0.6667, 0.1667, 0.1235], ["C", 0.8333, 0.5, 0.1235], ["C", 0.0, 0.8333, 0.1235], ["C", 0.0, 0.3333, 0.1235], ["Si", 0.1667, 0.6667, 0.1646], ["Si", 0.3333, 0.0, 0.1646], ["Si", 0.1667, 0.1667, 0.1646], ["Si", 0.3333, 0.5, 0.1646], ["Si", 0.5, 0.8333, 0.1646], ["Si", 0.5, 0.3333, 0.1646], ["Si", 0.6667, 0.6667, 0.1646], ["Si", 0.8333, 0.0, 0.1646], ["Si", 0.6667, 0.1667, 0.1646], ["Si", 0.8333, 0.5, 0.1646], ["Si", 0.0, 0.8333, 0.1646], ["Si", 0.0, 0.3333, 0.1646], ["C", 1.0, 0.5, 0.1782], ["C", 0.1667, 0.8333, 0.1782], ["C", 0.0, 0.0, 0.1782], ["C", 0.1667, 0.3333, 0.1782], ["C", 0.3333, 0.6667, 0.1782], ["C", 0.3333, 0.1667, 0.1782], ["C", 0.5, 0.5, 0.1782], ["C", 0.6667, 0.8333, 0.1782], ["C", 0.5, 1.0, 0.1782], ["C", 0.6667, 0.3333, 0.1782], ["C", 0.8333, 0.6667, 0.1782], ["C", 0.8333, 0.1667, 0.1782], ["Si", 1.0, 0.5, 0.2194], ["Si", 0.1667, 0.8333, 0.2194], ["Si", 0.0, 0.0, 0.2194], ["Si", 0.1667, 0.3333, 0.2194], ["Si", 0.3333, 0.6667, 0.2194], ["Si", 0.3333, 0.1667, 0.2194], ["Si", 0.5, 0.5, 0.2194], ["Si", 0.6667, 0.8333, 0.2194], ["Si", 0.5, 1.0, 0.2194], ["Si", 0.6667, 0.3333, 0.2194], ["Si", 0.8333, 0.6667, 0.2194], ["Si", 0.8333, 0.1667, 0.2194], ["C", 0.1667, 0.6667, 0.2332], ["C", 0.3333, 0.0, 0.2332], ["C", 0.1667, 0.1667, 0.2332], ["C", 0.3333, 0.5, 0.2332], ["C", 0.5, 0.8333, 0.2332], ["C", 0.5, 0.3333, 0.2332], ["C", 0.6667, 0.6667, 0.2332], ["C", 0.8333, 0.0, 0.2332], ["C", 0.6667, 0.1667, 0.2332], ["C", 0.8333, 0.5, 0.2332], ["C", 0.0, 0.8333, 0.2332], ["C", 0.0, 0.3333, 0.2332], ["H", 0.1667, 0.6667, 0.2565], ["H", 0.3333, 0.0, 0.2565], ["H", 0.1667, 0.1667, 0.2565], ["H", 0.3333, 0.5, 0.2565], ["H", 0.5, 0.8333, 0.2565], ["H", 0.5, 0.3333, 0.2565], ["H", 0.6667, 0.6667, 0.2565], ["H", 0.8333, 0.0, 0.2565], ["H", 0.6667, 0.1667, 0.2565], ["H", 0.8333, 0.5, 0.2565], ["H", 0.0, 0.8333, 0.2565], ["H", 0.0, 0.3333, 0.2565], ["O", 0.2338, 0.9313, 0.7345], ["O", 0.0447, 0.6547, 0.724], ["O", 0.3446, 0.1608, 0.9621], ["O", 0.6718, 0.655, 0.6772], ["O", 0.4926, 0.4389, 0.7809], ["O", 0.3846, 0.0099, 0.8633], ["Al", 0.1629, 0.4985, 0.9487], ["B", 0.2864, 0.9872, 0.8454], ["O", 0.5163, 0.3671, 0.9118], ["Al", 0.7121, 0.6469, 0.8341], ["Al", 0.1675, 0.495, 0.6567], ["O", 0.5414, 0.6389, 0.8242], ["Al", 0.0274, 0.8173, 0.7378], ["O", 0.0014, 0.3427, 0.6732], ["O", 0.2753, 0.6521, 0.7194], ["O", 0.8441, 0.0133, 0.6745], ["Al", 0.8812, 0.1988, 0.7935], ["O", 0.717, 0.5802, 0.8671], ["O", 0.8642, 0.8246, 0.8252], ["O", 0.013, 0.021, 0.9644], ["Al", 0.8904, 0.498, 0.8067], ["O", 0.512, 0.8527, 0.9105], ["O", 0.3086, 0.5269, 0.7692], ["Al", 0.2576, 0.0104, 0.7693], ["O", 0.8287, 0.4988, 0.6753], ["O", 0.455, 0.16, 0.7235], ["O", 0.7021, 0.4926, 0.8108], ["O", 0.9288, 0.1244, 0.8232], ["O", 0.4887, 0.6045, 0.8841], ["Al", 0.7572, 0.1456, 0.7405], ["O", 0.17, 0.8529, 0.9652], ["B", 0.1742, 0.4043, 0.7669], ["O", 0.021, 0.5048, 0.9647], ["O", 0.3226, 0.1437, 0.6325], ["O", 0.5218, 0.3457, 0.6761], ["Al", 0.3229, 0.9942, 0.6491], ["O", 0.915, 0.3525, 0.8175], ["B", 0.1526, 0.6509, 0.7078], ["O", 0.8371, 0.6924, 0.7333], ["O", 0.837, 0.6657, 0.6328], ["O", 0.4722, 0.9904, 0.6337], ["Al", 0.8796, 0.977, 0.8474], ["O", 0.068, 0.3252, 0.8679], ["Al", 0.9974, 0.1825, 0.656], ["Al", 0.0802, 0.1561, 0.7457], ["O", 0.3529, 0.7414, 0.8597], ["O", 0.2538, 0.1744, 0.7627], ["O", 0.8868, 0.4972, 0.7701], ["Al", 0.0992, 0.0085, 0.6886], ["O", 0.4117, 0.9279, 0.7038], ["Al", 0.6636, 0.6263, 0.7168], ["O", 0.8477, 0.1899, 0.6322], ["Al", 0.8376, 0.3373, 0.6568], ["O", 0.9963, 0.6579, 0.8239], ["Al", 0.3868, 0.8695, 0.8855], ["Al", 0.4779, 0.8118, 0.7134], ["O", 0.9034, 0.1347, 0.7577], ["Al", 0.0205, 0.8193, 0.813], ["B", 0.5968, 0.41, 0.7916], ["Al", 0.4123, 0.8441, 0.9421], ["O", 0.6899, 0.7029, 0.9207], ["O", 0.694, 0.3589, 0.632], ["Al", 0.9927, 0.6698, 0.6585], ["O", 0.7244, 0.8939, 0.8682], ["Al", 0.6194, 0.7868, 0.8958], ["O", 0.6702, 0.8086, 0.9644], ["Al", 0.3294, 0.5139, 0.7231], ["O", 0.5414, 0.8195, 0.6771], ["Al", 0.5049, 0.663, 0.6559], ["Al", 0.6028, 0.532, 0.8959], ["Al", 0.073, 0.3364, 0.8306], ["B", 0.0808, 0.0815, 0.8967], ["Al", 0.5041, 0.3359, 0.9482], ["O", 0.52, 0.6651, 0.7261], ["O", 0.4238, 0.0335, 0.7837], ["O", 0.9809, 0.0047, 0.6328], ["B", 0.56, 0.1436, 0.7815], ["O", 0.7692, 0.307, 0.7263], ["O", 0.0728, 0.8716, 0.7765], ["O", 0.3321, 0.4994, 0.6782], ["O", 0.1353, 0.639, 0.6779], ["B", 0.3455, 0.0036, 0.7123], ["O", 0.1517, 0.3377, 0.6322], ["Al", 0.8314, 0.8472, 0.6564], ["O", 0.2725, 0.0201, 0.685], ["O", 0.5721, 0.2822, 0.7785], ["B", 0.0879, 0.3304, 0.8962], ["O", 0.334, 0.6407, 0.634], ["O", 0.0499, 0.1914, 0.9111], ["O", 0.687, 0.1368, 0.7788], ["O", 0.2758, 0.4659, 0.8295], ["O", 0.1575, 0.3381, 0.965], ["O", 0.8579, 0.1674, 0.9638], ["O", 0.1534, 0.1878, 0.6777], ["O", 0.4967, 0.9857, 0.9653], ["Al", 0.4013, 0.614, 0.8527], ["O", 0.9783, 0.8296, 0.6753], ["Al", 0.2361, 0.9894, 0.9393], ["O", 0.6728, 0.8093, 0.6325], ["Al", 0.0094, 0.1694, 0.9497], ["O", 0.634, 0.4437, 0.7279], ["O", 0.1416, 0.4492, 0.913], ["O", 0.1418, 0.3523, 0.7387], ["O", 0.3097, 0.8943, 0.9181], ["O", 0.1909, 0.9688, 0.827], ["Al", 0.4433, 0.3025, 0.7453], ["Al", 0.4046, 0.5199, 0.7999], ["Al", 0.6162, 0.2789, 0.7015], ["O", 0.648, 0.329, 0.9643], ["O", 0.036, 0.9971, 0.725], ["O", 0.5206, 0.5156, 0.6332], ["O", 0.6576, 0.9863, 0.7211], ["O", 0.3233, 0.668, 0.9618], ["O", 0.3661, 0.367, 0.7196], ["O", 0.0943, 0.3243, 0.7897], ["Al", 0.6692, 0.4948, 0.6552], ["O", 0.0301, 0.0361, 0.8702], ["O", 0.1595, 0.0432, 0.9128], ["B", 0.7213, 0.7274, 0.9504], ["O", 0.4899, 0.4778, 0.9653], ["Al", 0.6756, 0.0113, 0.6814], ["Al", 0.8382, 0.5061, 0.7352], ["Al", 0.3443, 0.3298, 0.681], ["O", 0.6838, 0.1852, 0.677], ["O", 0.0035, 0.511, 0.6326], ["O", 0.8059, 0.6812, 0.9638], ["O", 0.1627, 0.8295, 0.6339]]}, "definitions": "The barrier for holes is the channel's valence edge less the insulator's, and that for electrons is the insulator's conduction edge less the channel's. By our own rule, the glass's valence edge passes over one filled level for every 20 anions, which in oxides usually puts it 0.2 to 0.7 eV under the highest, and with nitrogen can put it further. Its conduction edge passes over up to as many empty levels that are spread over fewer than ten atoms.", "run_times": ["r²SCAN and HSE06 on the channel's crystal (8 atoms): 8 s on 16 vCPUs (Intel Xeon).", "melt, quench and vibrations of the glass with PET-MAD, 6 runs (125 atoms): 2,218 to 2,417 s each on 4 vCPUs (AMD EPYC).", "r²SCAN relaxation of the glass in the DFT code, 6 runs (125 atoms): 104 to 280 s each on 16 vCPUs (AMD EPYC).", "levels of the glass in the DFT code, once with HSE06 and twice with dielectric-dependent PBE0, 6 runs (125 atoms): 142 to 406 s each on 16 vCPUs (AMD EPYC, Intel Xeon).", "melt and quench of the insulator on the channel with PET-MAD, 10 runs (295 atoms): 812 to 2,198 s each on 16 vCPUs (AMD EPYC, Intel Xeon).", "r²SCAN relaxation of the stack in the DFT code, 10 runs (391 atoms): 185 to 352 s each on 16 vCPUs (AMD EPYC, Intel Xeon)."]}